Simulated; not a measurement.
{"formula": "Zr5Si0.75Ga2.25", "space_group": "P6_3/mcm", "property": "random alloy", "of": {"alloy": "Zr5(Si1-xGax)3", "x": 0.75}, "method": {"name": "r²SCAN on a special quasirandom cell of 64 atoms, at 0 K and without the entropy of mixing", "program": "The DFT code, and icet 4.0 for the arrangement", "known_error": "We have no test on such alloys, and in our tests on eight alloys of two metals, the mixing energy missed the measured or fitted one by 17 meV per atom on average, and by 48 in Cu–Au."}, "notes": ["In our tests on metals, r²SCAN made strong magnets' moments 14% too large on average, and gave moments to many that have no magnetic order, which can also shift a mixing energy.", "The formation energy is relative to ω-Zr (lower in r²SCAN than its usual form), α-Ga and diamond Si."], "structure": {"cell": {"a": 8.074, "c": 5.699}, "sites": [["Zr", "4d", "1/3", "2/3", 0], ["Zr", "6g", 0.2458, 0, 0.25], [{"Si": 0.25, "Ga": 0.75}, "6g", 0.6102, 0, 0.25]], "relaxed_in": "r²SCAN", "starting_structure": "one between the relaxed Zr5Si3 and Zr5Ga3, both begun in the structure of Zr5Si3, which is a measured one from the Crystallography Open Database"}, "values": {"mixing_energy_meV_per_atom": -6.4, "interaction_parameter_eV_per_shared_site": -0.09, "formation_energy_eV_per_atom": -0.66, "net_spin_moment_μB_per_atom": 0.05, "mean_sizes_of_spin_moments_in_atomic_spheres_μB": {"Zr": 0.07}, "density_g_per_cm3": 6.55, "volume_Å3_per_atom": 20.11, "volume_above_vegards_law_percent": -0.2}, "ground_state": {"method": "r²SCAN", "program": "dft", "energy_above_hull_meV_per_atom": 10}, "notes_on_the_results": {"notes": ["Among measured and predicted phases the hull is of Zr3Ga2 (P4/mbm), Zr2Si (I4/mcm) and Zr2Ga (I4/mcm), and lies 16 meV per atom below the end members in this structure, from which the mixing energy is taken.", "The mixing energy takes the end members on the cell's own k-points, and would be −6.1 meV per atom with them on their usual meshes. In our tests on small cells of metals, the k-points left errors of up to 4 meV per atom in the mixing energy.", "The cell's spins were started in the ferromagnetic order that was found for Zr5Ga3. No other start was tried, so a lower state may exist, and a real alloy's spins may be disordered. The mixing energy is taken from each end member's own lowest state, which for Zr5Si3 has no moments.", "The structure is the supercell's average, in Zr5Si3's symmetry, and the atoms lie up to 0.07 Å from its sites. A learned potential took the relaxation's first steps, and DFT finished it."]}, "run_times": {"this_property": ["r²SCAN single point, 9 runs (16 atoms): from 9 s (175 k-points, light settings) to 72 s (175 k-points, spin-polarised, light settings) on 4 vCPUs, summing to 3.3 min.", "r²SCAN single point, 4 runs: from 18 s (16 atoms, 441 k-points) to 32 s (32 atoms, 100 k-points, spin-polarised, light settings) on 16 vCPUs, summing to 1.7 min.", "r²SCAN relaxation (16 atoms, 175 k-points, 4 steps): 18 s on 4 vCPUs (Intel Xeon 6975P-C).", "r²SCAN single point with band energies (16 atoms, 175 k-points, bands at 96 k-points): 31 s on 4 vCPUs (AMD EPYC).", "The learned potential PET-MAD, first guess at the structure, which DFT may not use (16 atoms): 14 s on 4 vCPUs (AMD EPYC).", "r²SCAN single point, 10 runs (16 atoms): from 16 s (150 k-points, light settings) to 96 s (150 k-points, spin-polarised, light settings) on 4 vCPUs, summing to 7.4 min.", "r²SCAN single point, 23 runs (spin-polarised): from 12 s (16 atoms, 150 k-points, light settings) to 28 min (64 atoms, 75 k-points) on 16 vCPUs, summing to 48 min.", "r²SCAN relaxation, 4 runs: from 5 s (16 atoms, 175 k-points, 5 steps) to 1.9 h (64 atoms, 40 k-points, spin-polarised, 7 steps) on 16 vCPUs, summing to 1.9 h.", "r²SCAN single point with band energies (16 atoms, 324 k-points, bands at 78 k-points, spin-polarised): 16 s on 16 vCPUs (AMD EPYC).", "The learned potential PET-OMat, relaxations of the shaken end members, with the choice of their supercell (64 atoms): 22 s on 4 vCPUs (AMD EPYC).", "icet and the learned potential PET-OMat, search for a special quasirandom structure, and its relaxation to start DFT from (64 atoms): 24 s on 4 vCPUs (AMD EPYC).", "Together these used 45 vCPU-hours.", "Its runs, timed or not, include those on its pure end members."]}}